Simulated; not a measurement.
{"fragment": "CH2OH", "formula": "CH3O", "face": "C49-TiSi₂(021)", "about": "Part of a network of reactions for the thermal atomic layer deposition of TiSi2 on itself. The slab was cut from the crystal at rev-vdW-DF2's lattice (a = 3.537, b = 13.585, c = 3.572 Å), and is 8.6 Å thick, with its lowest 56% of atoms held and Si outermost. In rev-vdW-DF2 it had the lowest surface energy, by only 0.1%, of 34 endings of 9 low-index faces that aren't polar, each in its smallest cell, at chemical potentials midway between those of the film's equilibria with its two neighbouring solids. In rev-vdW-DF2's tests of this slab with Cl, CO and an adatom, a finer k-mesh than the energies' moved an energy of adsorption by up to 0.010 eV (0.7%), a wider cell (where the site was the same) by 0.01 eV (0.8%), and more held layers by 0.04 eV (3.3%), where the percentages are of those energies' mean size. By rev-vdW-DF2's static energies this ending would take up more Si even at the film's Si-poor limit, so a lone fragment here binds to a face that would probably be partly covered. The solid TiSi2 of a cycle's reactions is the usual form, against which this one's static energy is -0.015 eV an atom in rev-vdW-DF2. The film is taken to be this form of the crystal, though it may grow in another, or be amorphous.", "method": "Plane-wave PAW DFT. rev-vdW-DF2 made the structures and vibrations, from starts that learned potentials proposed, and r²SCAN+rVV10, optB88-vdW and RPBE are single points on those structures. optB88-vdW is close kin to rev-vdW-DF2, so their agreement shows little, and RPBE has no dispersion, so it binds large fragments too weakly. A star marks what is adsorbed. Each fragment is alone in its cell on a clean face, where a film that grows is crowded and rough. Energies are electronic, with no zero-point energy unless they say so. The slab is Ti30Si60, with its lowest 50 atoms held, in a cell of 1.36 nm² by 25 Å, with a dipole correction. Its k-mesh is 2×2 shifted for structures and 3×3 for energies, which are extrapolated from a Gaussian smearing of 0.2 eV. Each energy had a search for lower electronic states. rev-vdW-DF2's also tested for a magnet, and the other methods have spin only where it found one. Free molecules and solids were relaxed in rev-vdW-DF2 too, in cells and meshes of their own, and each method has one cutoff for them and the slab. Atoms count as bonded within 1.22 times the sum of their covalent radii plus 0.1 Å, and hollows of different stacking aren't told apart. Wavenumbers are with the slab held still, so by the reduced mass the stretch of a bond to one of its atoms is too low, by up to about half where that atom is much the lighter.", "search": "The learned potential PET-MAD relaxed 40 starts, which were made by docking it at random sites. It then tried 16 changes to the lowest. Another learned potential relaxed 96 more starts. DFT relaxed 4 of the proposed structures.", "known_errors": ["Against 9 binding energies of H, O and small molecules on Ru, Rh and Ir, derived from measurements, the mean absolute error was 0.33 eV (29% of the mean size) in rev-vdW-DF2, 0.49 (43%) in r²SCAN+rVV10, 0.33 (29%) in optB88-vdW and 0.29 (25%) in RPBE. In rev-vdW-DF2, all of them were too strong. RPBE's error is mostly that of NH₃ and two alkanes, which it binds too weakly or not at all. In rev-vdW-DF2, 7 differences between them of over 0.2 eV (0.61 on average) were 25% off, and 100% had the right sign. So rev-vdW-DF2 missed our pass mark (0.2 eV and 25%, with differences under 50% off and 85% right in sign). Trends between faces are barely tested. No measured case had a halogen, a precursor or a large ligand, or was on Mo or a compound.", "A random 75 early fragments were searched again, about three times as hard and from another seed. In rev-vdW-DF2 that found a state over 0.1 eV lower (3% of a mean formation energy) in 6 of them, by at most 0.8 eV. The larger ones among them had had about 50 to 65 starts on PET-MAD, where later ones have 112."], "formation_energy_eV": {"reaction": "CH4(g) + H2O(g) → CH2OH* + 1.5 H2(g)", "rev-vdW-DF2": 0.47, "r²SCAN+rVV10": 0.47, "optB88-vdW": 0.45, "RPBE": 1.26, "range": "0.81 eV, 122% of their mean size (0.02 eV without RPBE)", "signs": "agree"}, "in_rev-vdW-DF2": {"bonded": "C to 1 Si; O to 1 Ti", "bonds_to_the_slab_Å": {"C1–Si(s)": [1.92], "O4–Ti(s)": [2.23]}, "own_bonds_Å": {"C1–H2": 1.1, "C1–H3": 1.1, "C1–O4": 1.46, "O4–H5": 0.98}, "bader_charge_e": -0.67, "bader_charges_e": {"C1": -0.21, "H2": 0.05, "H3": 0.04, "O4": -1.1, "H5": 0.55}, "work_function_eV": {"clean": 4.95, "with_it": 4.61}, "d_band_centre_of_the_bonded_atoms_when_clean_eV": 1.01, "largest_move_of_a_slab_atom_Å": 0.35, "poses_and_their_eV_above_it_on_the_structures_mesh": [["C to 1 Si; O to 1 Ti", 0.0], ["C to 1 Si; H to 1 Ti", 0.36]], "structure_Å": "C1 0.00 0.00 1.33; H2 -0.77 0.68 1.71; H3 0.18 -0.79 2.07; O4 1.21 0.80 1.16; H5 2.00 0.23 1.27; Si(s) -0.49 -0.66 -0.41; Ti(s) 1.45 1.50 -0.94"}, "run_times": ["a search for a fragment's poses with the learned potential PET-MAD (95 atoms): 357 s on 16 vCPUs (Intel Xeon).", "relaxations with a learned potential, and not DFT (95 atoms): 13 s on one shared H100.", "rev-vdW-DF2 relaxation of a slab, 5 runs (90 to 95 atoms): 52 to 114 s each on 16 vCPUs (AMD EPYC, Intel Xeon).", "rev-vdW-DF2 single point on a slab, with a search for lower electronic states, 3 runs (90 to 95 atoms): 31 to 283 s each on 16 vCPUs (AMD EPYC, Intel Xeon).", "r²SCAN+rVV10 single point on a slab, with a search for lower electronic states, 2 runs (90 to 95 atoms): 119 to 138 s each on 16 vCPUs (AMD EPYC).", "optB88-vdW single point on a slab, with a search for lower electronic states, 2 runs (90 to 95 atoms): 33 to 65 s each on 16 vCPUs (AMD EPYC, Intel Xeon).", "RPBE single point on a slab, with a search for lower electronic states, 2 runs (90 to 95 atoms): 39 to 44 s each on 16 vCPUs (AMD EPYC).", "rev-vdW-DF2 force constants of an adsorbate by finite differences in the DFT code (95 atoms): 1,340 s on 16 vCPUs (Intel Xeon)."]}